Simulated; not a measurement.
{"step": "HN(CH3)2* → N(CH3)2* + H*", "face": "Pt(111)", "about": "Part of a network of reactions for the thermal atomic layer deposition of Pt on itself. The slab was cut from the crystal at rev-vdW-DF2's lattice (a = 3.954 Å), and is 6.8 Å thick, with its lowest 50% of atoms held. In rev-vdW-DF2's tests of this slab with Cl, CO and an adatom, a finer k-mesh than the energies' moved an energy of adsorption by up to 0.02 eV (1.5%), a wider cell (where the site was the same) by 0.03 eV (1.7%), and more held layers by 0.04 eV (2.7%), where the percentages are of those energies' mean size.", "method": "Plane-wave PAW DFT in our DFT code. rev-vdW-DF2 made the structures and vibrations, from starts that learned potentials proposed, and r²SCAN+rVV10, optB88-vdW and RPBE are single points on those structures. optB88-vdW is close kin to rev-vdW-DF2, so their agreement shows little, and RPBE has no dispersion, so it binds large fragments too weakly. A star marks what is adsorbed. Each fragment is alone in its cell on a clean face, where a film that grows is crowded and rough. Energies are electronic, with no zero-point energy unless they say so. The slab is Pt76, with its lowest 38 atoms held, in a cell of 1.29 nm² by 25 Å, with a dipole correction. Its k-mesh is 2×2 shifted for structures and 3×3 shifted for energies, which are extrapolated from a Gaussian smearing of 0.2 eV. Each energy had a search for lower electronic states. rev-vdW-DF2's also tested for a magnet, and the other methods have spin only where it found one. Wavenumbers are with the slab held still, so by the reduced mass the stretch of a bond to one of its atoms is too low, by up to about half where that atom is much the lighter. Reactants and products are each at their lowest found, and apart, from runs that aren't among those timed here. Free molecules and solids were relaxed in rev-vdW-DF2 too, in cells and meshes of their own, and each method has one cutoff for them and the slab. Atoms count as bonded within 1.22 times the sum of their covalent radii plus 0.1 Å, and hollows of different stacking aren't told apart.", "search": "The learned potential PET-MAD began 18 scans and 40 guesses with the bonds half made, and refined the lowest, which it also tried at 24 other places. Another learned potential climbed from 32 copies of the lowest tops. DFT tried 1 of the lowest paths, and a lower one may exist. Moves between sites and conformers are taken to be faster than the step. One calculator jumped between all these structures, which is the likely cause of any warning on its trajectory's energy.", "known_errors": ["Against 15 barriers of small molecules on Ru, Rh, Ir and NiAl, derived from measurements (three are those of functionals that match molecular beams, one of them RPBE), the mean absolute error was 0.41 eV (46% of the mean size) in rev-vdW-DF2, 0.50 (55%) in r²SCAN+rVV10, 0.35 (39%) in optB88-vdW and 0.16 (18%) in RPBE. On average rev-vdW-DF2 put the 7 from the gas 0.56 eV (77%) too low, the 5 splittings on the surface 0.29 eV (31%) too low and the 3 recombinations 0.28 eV (22%) too high. In rev-vdW-DF2, 29 differences between them of over 0.2 eV (0.87 on average) were 58% off, and 86% had the right sign. So rev-vdW-DF2 missed our pass mark (0.2 eV and 25%, with differences under 50% off and 85% right in sign). RPBE met it. Trends between faces are barely tested. No measured case had a halogen, a precursor or a large ligand, or was on Mo or a silicide.", "A random 162 steps were searched again on PET-MAD alone, about three times as hard and from another seed. In rev-vdW-DF2 its top was over 0.1 eV lower (about 14% of a typical barrier) in 24, and that much higher in 11. Only 10 of the lower ones were converged saddles that lead to the products, and those were at most 0.5 eV lower.", "As a test of the program alone, VASP made r²SCAN+rVV10 single points on the same structures for 1099 steps of smaller fragments without spin. Its barriers differed from our DFT code's by a mean 0.004 eV (0.6% of their mean size), and by at most 0.03."], "outcome": "The top is a saddle that was converged on DFT's forces, with a negative curvature along its mode. DFT relaxations from its two sides gave the structures before and after it. Those could stop at 0.05 eV/Å, so either may be a shelf and no true minimum.", "top_above_the_reactants_eV": {"rev-vdW-DF2": 1.21, "r²SCAN+rVV10": 1.27, "optB88-vdW": 1.24, "RPBE": 1.27, "range": "0.06 eV, 5% of their mean size (0.06 eV without RPBE)"}, "top_above_the_free_molecule_eV": {"rev-vdW-DF2": -0.29, "r²SCAN+rVV10": -0.48, "optB88-vdW": -0.29, "RPBE": 0.78, "range": "1.26 eV, 274% of their mean size (0.19 eV without RPBE)", "signs": "differ, but only by RPBE's"}, "reaction_energy_eV": {"rev-vdW-DF2": 0.65, "r²SCAN+rVV10": 0.54, "optB88-vdW": 0.74, "RPBE": 0.88, "range": "0.34 eV, 48% of their mean size (0.20 eV without RPBE)", "signs": "agree"}, "rates": {"about": "By transition-state theory, at kT/h over the highest in free energy of the top and the two sides, with no tunnelling, diffusion or count of equivalent paths. Where two fragments meet, a constant is per site, and is to be multiplied by both coverages. The adsorbate's atoms vibrate harmonically on a rigid slab, with imaginary modes and those under 50 cm⁻¹ raised to that, which understates the entropy of what is loosely bound.", "°C": [200, 300, 400], "forward": {"rev-vdW-DF2_zero_point_change_to_the_top_eV": -0.25, "rev-vdW-DF2_prefactor_over_the_top_at_300_°C_per_s": "1.0e+13", "log10_rate_constant_per_s": {"rev-vdW-DF2": [2.6, 4.5, 5.9], "r²SCAN+rVV10": [2.0, 4.0, 5.4], "optB88-vdW": [2.4, 4.3, 5.7], "RPBE": [2.0, 4.0, 5.5], "range": [0.6, 0.5, 0.5], "range_without_RPBE": [0.6, 0.5, 0.5]}}, "backward": {"rev-vdW-DF2_zero_point_change_to_the_top_eV": -0.01, "rev-vdW-DF2_prefactor_over_the_top_at_300_°C_per_s": "5.7e+13", "log10_rate_constant_per_s": {"rev-vdW-DF2": [7.7, 8.8, 9.6], "r²SCAN+rVV10": [6.0, 7.4, 8.4], "optB88-vdW": [8.5, 9.5, 10.2], "RPBE": [9.7, 10.4, 11.0], "range": [3.7, 3.0, 2.6], "range_without_RPBE": [2.5, 2.1, 1.8]}}, "from_the_gas": {"about": "Of an ideal gas that is trapped at every collision, and then either leaves or takes this step, on 15 sites a nm².", "collisions_per_site_and_s_at_10_Pa": [12000.0, 11000.0, 10000.0], "log10_chance_per_collision": {"rev-vdW-DF2": [-0.1, -0.4, -0.7], "r²SCAN+rVV10": [0.0, 0.0, -0.1], "optB88-vdW": [-0.1, -0.4, -0.7], "RPBE": [-11.0, -9.7, -8.7], "range": [11.0, 9.7, 8.6], "range_without_RPBE": [0.1, 0.4, 0.6]}}}, "in_rev-vdW-DF2": {"apart": {"HN(CH3)2*": "N to 1 Pt", "N(CH3)2*": "N to 2 Pt", "H*": "H to 3 Pt"}, "along_the_path": {"before": {"eV_against_the_top_on_the_structures_mesh": -1.2, "parting_N5–H6_Å": 1.03, "bonded": "N to 1 Pt"}, "top": {"eV_against_the_top_on_the_structures_mesh": 0.0, "parting_N5–H6_Å": 1.88, "bonded": "N to 1 Pt; H to 1 Pt"}, "after": {"eV_against_the_top_on_the_structures_mesh": -0.21, "parting_N5–H6_Å": 3.09, "bonded": "N to 1 Pt; H to 1 Pt"}}, "at_the_top": {"bonds_to_the_slab_Å": {"N5–Pt(s)": [2.02], "H6–Pt(s)": [1.61]}, "own_bonds_Å": {"C1–N5": 1.45, "N5–C7": 1.45}, "bader_charge_e": 0.06, "bader_charges_e": {"C1": 0.33, "N5": -0.85, "C7": 0.33}, "work_function_eV": {"clean": 5.95, "with_it": 5.22}, "d_band_centre_of_the_bonded_atoms_when_clean_eV": -2.18, "largest_move_of_a_slab_atom_Å": 0.19, "wavenumbers_cm-1": "435i 48 103 106 185 206 276 283 334 517 567 896 1001 1035 1046 1160 1174 1365 1383 1389 1401 1406 1420 1717 2854 2862 2917 2925 2956 2962", "structure_Å": "C1 0.00 0.00 2.91; H2 0.95 -0.56 2.99; H3 -0.74 -0.65 2.41; H4 -0.35 0.24 3.93; N5 0.16 1.24 2.16; H6 -1.49 1.92 1.58; C7 0.88 2.26 2.90; H8 0.47 2.33 3.92; H9 1.96 2.03 2.97; H10 0.77 3.24 2.40; Pt(s) 0.53 1.09 0.18; Pt(s) -2.08 2.20 0.10"}}, "notes": ["No barrier was sought between the gas and its adsorbed state."], "run_times": ["a search for a fragment's poses with the learned potential PET-MAD (86 atoms): 591 s on 16 vCPUs (AMD EPYC).", "a search for a step's saddles with the learned potential PET-MAD (86 atoms): 1,267 s on 16 vCPUs (AMD EPYC).", "rev-vdW-DF2 search for a saddle and its ends in our DFT code, with the learned potential PET-MAD choosing the steps (86 atoms): 756 s on 16 vCPUs (AMD EPYC).", "rev-vdW-DF2 relaxation of a slab in our DFT code (76 atoms): 85 s on 16 vCPUs (Intel Xeon).", "rev-vdW-DF2 single point on a slab in our DFT code, with a search for lower electronic states, 3 runs (76 to 86 atoms): 26 to 482 s each on 16 vCPUs (AMD EPYC).", "r²SCAN+rVV10 single point on a slab in our DFT code, with a search for lower electronic states, 2 runs (76 to 86 atoms): 201 to 804 s each on 16 vCPUs (AMD EPYC, Intel Xeon).", "optB88-vdW single point on a slab in our DFT code, with a search for lower electronic states, 2 runs (76 to 86 atoms): 89 to 106 s each on 16 vCPUs (AMD EPYC).", "RPBE single point on a slab in our DFT code, with a search for lower electronic states, 2 runs (76 to 86 atoms): 73 to 88 s each on 16 vCPUs (AMD EPYC, Intel Xeon).", "searches for saddles and their ends with a learned potential, and not DFT (86 atoms): 11 s on one shared H100.", "rev-vdW-DF2 force constants of an adsorbate by finite differences in our DFT code, 2 runs (86 atoms): 609 to 1,920 s each on 16 vCPUs (AMD EPYC, Intel Xeon)."]}